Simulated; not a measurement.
{"material": "amorphous Sb₄₄Se₅₆", "family": "infrared chalcogenide glasses", "design": {"base": "Sb", "second": "Se", "second_percent": 56, "third": null, "third_percent": 0, "fourth": null, "fourth_percent": 0}, "nominal_atomic_percent": {"Sb": 44.0, "Se": 56.0}, "method": "A learned potential (a NEP) cooled 6 melts of about 100 atoms (starting temperature 1200 K) at 0.7 K/ps, under 0.3 GPa, and another, PET-MAD, annealed them. r²SCAN+rVV10 then relaxed each glass's atoms and volume at 0 K. The melts were cooled under a load, which was chosen to bring six trial glasses near their measured densities. So fast a quench leaves more disorder than a real glass has, and the composition may really crystallise or unmix. VASP then calculated the cells in r²SCAN+rVV10 at one k-point, without spin. A cell counts as relaxed if no force is over 0.15 eV/Å. A learned potential proposes how the ions follow a strain or a field, and directions in which it slides are pinned. That can leave one cell's modulus a fifth too high. The moduli are Voigt's averages, an upper bound. Neighbours are counted within 0.4 Å of the sum of their covalent radii but not across four-membered rings, and their means are over the atoms. The mean bond length averages each kind of bond's median. The formation energy is from the elements' crystals and molecules, whose runs had their own cutoff and k-meshes, with no correction. The electrons' responses are plain r²SCAN's. The spectrum is of independent electrons on a finer mesh, with the empty bands raised by HSE06's shift. Tauc's line is fitted where α is 100,000 to 400,000 per cm. The index is at 1550 nm, from that spectrum alone. The index leaves out the defects' absorption, below the Tauc gap or under 0.25 eV in r²SCAN. A nearly gapless cell's index can be a fifth from the others'.", "check_against_measurements": {"summary": "Against measurements on chalcogenide films and glasses, this method's mean error, and its root-mean-square error in a change, were: density 3% low and 4% (32 cases, and 1 with no value); Young's modulus 14% low and 20% (32 cases); index 7% high and 11% (18 cases); dielectric constant κ 4% high and 24% (8 cases, and 2 with no value); Tauc gap 22% low and 29% (27 cases). Over amorphous materials of all sorts, they were 1% high and 2% for 50 bond lengths, and 1% high and 13% for 53 coordination numbers. Between like materials the Tauc gap did no better than predicting no change. There were too few cases to judge dielectric constant κ. No formation energy or thermal conductivity was compared.", "properties": {"density": {"bar": "met", "least_change_taken_as_resolved": "10%"}, "Young's modulus": {"bar": "missed, with an error in a change of 20%, against a bar of 13% and 44% for predicting no change", "least_change_taken_as_resolved": "22%"}, "refractive index": {"bar": "missed, with an error in a change of 11%, against a bar of 3.5% and 22% for predicting no change", "least_change_taken_as_resolved": "13%"}, "mean bond length": {"bar": "missed, with an error in a change of 2.7% among films, against a bar of 2% and 22% for predicting no change", "least_change_taken_as_resolved": "4%"}, "mean coordination number": {"bar": "missed, with an error in a change of 13% (15% among films), against a bar of 10% and 69% for predicting no change", "least_change_taken_as_resolved": "17%"}}, "failed": {"Tauc gap, between like materials": "an error in a change of 29%, against a bar of 9% and 24% for predicting no change"}}, "remarks": ["Tauc's line is fitted to the cells' mean r²SCAN spectrum of independent electrons, raised by that much, where α is 100,000 to 400,000 cm⁻¹."], "density_g_per_cm3": {"mean": 5.27, "standard_error": 0.009, "cells": 6}, "youngs_modulus_gpa": {"mean": 20.628, "standard_error": 0.565, "cells": 6}, "refractive_index": {"mean": 3.489, "standard_error": 0.022, "cells": 4}, "static_dielectric_constant": {"mean": 27.074, "standard_error": 1.797, "cells": 3}, "tauc_gap_ev": {"mean": 1.166, "standard_error": 0.055, "cells": 4}, "mean_coordination": {"mean": 2.567, "standard_error": 0.013, "cells": 6}, "mean_bond_length_angstrom": {"mean": 2.664, "standard_error": 0.002, "cells": 6}, "formation_energy_ev_per_atom": {"mean": -0.166, "standard_error": 0.001, "cells": 6}, "reuss_lower_bound_on_youngs_modulus_gpa": 18.576, "neighbours": {"Sb": {"Sb": {"number": 0.47, "median_distance_angstrom": 2.931}, "Se": {"number": 2.682, "median_distance_angstrom": 2.64}}, "Se": {"Sb": {"number": 2.107, "median_distance_angstrom": 2.64}}}, "spectrum": {"note": "Near and below the gap it includes the defect states that so fast a quench leaves.", "photon_energy_ev": [0.2, 0.7, 1.2, 1.7, 2.2, 2.7, 3.2, 3.7, 4.2], "epsilon_2": [0.0, 4.548, 1.122, 4.179, 8.348, 12.507, 14.722, 14.739, 13.581]}, "notes_on_the_results": {"remarks": ["Cell 4 gave no response to a field. Its ε∞ was very uneven or far too large, as a level in the gap can make it, and is left out.", "HSE06's highest filled and lowest empty levels at Γ, which may be a defect's, lie 1.33, 1.12, 1.33, 0.86 eV apart in the cells. It puts the six levels on each side of the gap 0.35 eV further apart, on average, than r²SCAN does.", "The cells' own indices are 3.491, 3.467, 3.450, 3.548, and those cells' mean density is 5.269 g/cm³."]}, "run_times": ["melt and quench on a learned NEP in LAMMPS, and an anneal on PET-MAD-S 1.6, 6 runs (100 atoms): 1,279 to 1,336 s each on 4 vCPUs (Intel Xeon).", "r²SCAN+rVV10 relaxation in VASP, 6 runs (100 atoms): 529 to 1,456 s each on 16 vCPUs (AMD EPYC, Intel Xeon).", "r²SCAN response to a field in VASP, 4 runs (100 atoms): 1,819 to 2,669 s each on 16 vCPUs (AMD EPYC, Intel Xeon).", "r²SCAN+rVV10 force constants in VASP, 4 runs (100 atoms): 430 to 772 s each on 16 vCPUs (AMD EPYC, Intel Xeon).", "r²SCAN+rVV10 elastic constants in VASP, 6 runs (100 atoms): 702 to 1,080 s each on 16 vCPUs (AMD EPYC, Intel Xeon).", "HSE06 levels in VASP, 4 runs (100 atoms): 176 to 412 s each on 16 vCPUs (AMD EPYC, Intel Xeon).", "r²SCAN optical spectrum in VASP, 4 runs (100 atoms): 327 to 624 s each on 16 vCPUs (AMD EPYC, Intel Xeon)."]}